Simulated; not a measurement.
{"material": "amorphous La₂Si₂O₇ on 3C-SiC", "family": "amorphous insulators on silicon, germanium and other cubic channels", "design": {"channel": "3C-SiC", "host": "La", "guest": "Si", "share": 0.5, "nitrogen": 0}, "what": "one periodic stack of amorphous La₂Si₂O₇ and 3C-SiC(001), with two interfaces", "formula": "La14C60O69Si84", "method": "A stack is periodic, with two abrupt interfaces on 3C-SiC(001), and has no native oxide, interlayer, hydrogen or fixed charge. Both of the channel's faces end in Si. The insulator has just enough extra anions to take the electrons of the faces' cut bonds. The insulator was melted and quenched between the faces by the learned potential PET-MAD, with every mass set to 25 u, under restraints that keep the channel whole, its back bonds free of anions, the anions apart and the film unpolarised. Then r²SCAN relaxed it for up to about eight steps at one k-point, with the channel's inner planes held, and lined up the two sides by the potentials at their atoms. The insulator's edges are medians over 6 cells of the glass alone, which PET-MAD quenched and r²SCAN relaxed. They are from PBE0 with 1/ε∞ of exact exchange, in one snapshot of PET-MAD's zero-point and 300 K vibrations. The channel's edges are HSE06's at r²SCAN's lattice, with the valence edge raised as spin–orbit coupling raises r²SCAN's. The code is our DFT code, but for the channel's lattice and spin–orbit shift and the glass's ε∞, which are VASP's.", "check_against_measurements": {"summary": "This method failed its check, against internal photoemission from one group on 12 channels and photoemission from seven groups on silicon. Between channels, a change in the insulator's conduction edge over the channel's valence edge was 0.68 eV off (root mean square), where 0.5 was allowed and predicting no change gives 0.70. A change of insulator was 0.69 eV off for electrons, against 0.64, and 0.87 for holes, against 0.92. Without silica, both were about twice as far off as predicting no change. Against internal photoemission, the conduction edges of insulators other than silica lay 0.5 eV too low on silicon, on average, and 0.5 eV too high on germanium. Barriers for holes were 0.7 eV too high on average, and Al₂O₃'s and HfO₂'s on silicon 0.9 to 2.3 eV too high. Nine of the alloy channels weren't compared, SiGe among them. The channel's gap, which the barrier for electrons subtracts, is unchecked, as are the density, the permittivity and the bonds.", "properties": {}}, "caveats": ["The potential feels no long-range field, and it sets where the ions near the interface end up, and so the interface's dipole. Melting eight pairs again in r²SCAN moved their mean barriers by up to 0.7 eV, and the standard errors leave that out.", "A stack has a gap if r²SCAN gives it over 0.3 eV at its one k-point. The others are averaged in, and the mean is unsound if they are the majority.", "By our own rule, a cell is partly crystallised if its cations' strongest Bragg peak is over half a perfect crystal's. Glassy ones have 0.15 to 0.4 of it, and some lie between.", "The hybrid's gaps of these glasses can miss those of real films by about 2 eV either way. Silica's is 9.9 eV against a measured 8.9 (Afanas'ev and Stesmans, 2000)."], "against_photoemission": "This very pair wasn't compared. In the check's SiO₂ on 3C-SiC, the insulator's conduction edge over the channel's valence edge is within 0.1 eV of one group's measured value, and the barrier for holes is 1.09 eV above what follows from that group's gap of the insulator. This design may miss by another amount.", "this_stack": {"electron_barrier_ev": 3.425, "hole_barrier_ev": 1.107, "r2scan_gap_at_one_k_point_ev": 2.678}, "mean_of_all_stacks": {"electron_barrier_ev": 3.373, "hole_barrier_ev": 1.16, "percent_with_a_gap": 100.0}, "partly_crystallised": false, "strongest_bragg_peak_of_the_cations": 0.435, "mean_atom_of_the_channel_faces": {"bonds_to_insulator_anions": 2.0, "bonds_to_insulator_cations": 0.0, "bonds_along_the_face": 0.0, "share_with_under_four_bonds": 0.0}, "largest_force_left_ev_angstrom": 0.079, "quench_ps": 13.8, "structure_from_learned_potential": {"lattice_angstrom": [[8.708, 4.354, 0.0], [-4.354, 8.708, 0.0], [0.0, 0.0, 30.313]], "sites_fractional": [["Si", 0.0168, 0.0062, 0.4271], ["Si", 0.3023, 0.0993, 0.4299], ["Si", 0.2325, 0.4154, 0.4361], ["Si", 0.5162, 0.5042, 0.4255], ["Si", 0.3772, 0.7792, 0.4374], ["Si", 0.7295, 0.917, 0.4359], ["Si", 0.5859, 0.1942, 0.4279], ["Si", 0.8625, 0.299, 0.4308], ["Si", 0.8004, 0.6007, 0.4282], ["Si", 0.0876, 0.6992, 0.4275], ["C", 0.251, 0.2559, 0.3981], ["C", 0.3515, 0.9428, 0.3984], ["C", 0.4483, 0.6517, 0.3944], ["C", 0.5504, 0.3482, 0.3927], ["C", 0.6515, 0.0461, 0.3958], ["C", 0.7481, 0.7572, 0.3976], ["C", 0.8436, 0.4495, 0.393], ["C", 0.95, 0.1585, 0.3967], ["C", 0.0519, 0.8522, 0.3924], ["C", 0.1516, 0.5461, 0.3966], ["Si", 0.1005, 0.2063, 0.3602], ["Si", 0.2037, 0.8989, 0.3587], ["Si", 0.2999, 0.5995, 0.3586], ["Si", 0.3986, 0.3008, 0.3585], ["Si", 0.5007, 0.9945, 0.3604], ["Si", 0.599, 0.7053, 0.3599], ["Si", 0.6984, 0.3995, 0.3569], ["Si", 0.7999, 0.1004, 0.359], ["Si", 0.8986, 0.8019, 0.3587], ["Si", 0.0003, 0.4962, 0.3594], ["C", 0.15, 0.05, 0.3232], ["C", 0.45, 0.15, 0.3232], ["C", 0.35, 0.45, 0.3232], ["C", 0.65, 0.55, 0.3232], ["C", 0.55, 0.85, 0.3232], ["C", 0.85, 0.95, 0.3232], ["C", 0.75, 0.25, 0.3232], ["C", 0.05, 0.35, 0.3232], ["C", 0.95, 0.65, 0.3232], ["C", 0.25, 0.75, 0.3232], ["Si", 0.0, 0.0, 0.2873], ["Si", 0.3, 0.1, 0.2873], ["Si", 0.2, 0.4, 0.2873], ["Si", 0.5, 0.5, 0.2873], ["Si", 0.4, 0.8, 0.2873], ["Si", 0.7, 0.9, 0.2873], ["Si", 0.6, 0.2, 0.2873], ["Si", 0.9, 0.3, 0.2873], ["Si", 0.8, 0.6, 0.2873], ["Si", 0.1, 0.7, 0.2873], ["C", 0.25, 0.25, 0.2514], ["C", 0.35, 0.95, 0.2514], ["C", 0.45, 0.65, 0.2514], ["C", 0.55, 0.35, 0.2514], ["C", 0.65, 0.05, 0.2514], ["C", 0.75, 0.75, 0.2514], ["C", 0.85, 0.45, 0.2514], ["C", 0.95, 0.15, 0.2514], ["C", 0.05, 0.85, 0.2514], ["C", 0.15, 0.55, 0.2514], ["Si", 0.1, 0.2, 0.2155], ["Si", 0.2, 0.9, 0.2155], ["Si", 0.3, 0.6, 0.2155], ["Si", 0.4, 0.3, 0.2155], ["Si", 0.5, 1.0, 0.2155], ["Si", 0.6, 0.7, 0.2155], ["Si", 0.7, 0.4, 0.2155], ["Si", 0.8, 0.1, 0.2155], ["Si", 0.9, 0.8, 0.2155], ["Si", 1.0, 0.5, 0.2155], ["C", 0.15, 0.05, 0.1795], ["C", 0.45, 0.15, 0.1795], ["C", 0.35, 0.45, 0.1795], ["C", 0.65, 0.55, 0.1795], ["C", 0.55, 0.85, 0.1795], ["C", 0.85, 0.95, 0.1795], ["C", 0.75, 0.25, 0.1795], ["C", 0.05, 0.35, 0.1795], ["C", 0.95, 0.65, 0.1795], ["C", 0.25, 0.75, 0.1795], ["Si", 0.0, 0.0, 0.1436], ["Si", 0.3, 0.1, 0.1436], ["Si", 0.2, 0.4, 0.1436], ["Si", 0.5, 0.5, 0.1436], ["Si", 0.4, 0.8, 0.1436], ["Si", 0.7, 0.9, 0.1436], ["Si", 0.6, 0.2, 0.1436], ["Si", 0.9, 0.3, 0.1436], ["Si", 0.8, 0.6, 0.1436], ["Si", 0.1, 0.7, 0.1436], ["C", 0.25, 0.25, 0.1077], ["C", 0.35, 0.95, 0.1077], ["C", 0.45, 0.65, 0.1077], ["C", 0.55, 0.35, 0.1077], ["C", 0.65, 0.05, 0.1077], ["C", 0.75, 0.75, 0.1077], ["C", 0.85, 0.45, 0.1077], ["C", 0.95, 0.15, 0.1077], ["C", 0.05, 0.85, 0.1077], ["C", 0.15, 0.55, 0.1077], ["Si", 0.099, 0.1985, 0.0713], ["Si", 0.2016, 0.8972, 0.0727], ["Si", 0.2999, 0.5993, 0.0723], ["Si", 0.3992, 0.3019, 0.0725], ["Si", 0.4981, 0.0032, 0.073], ["Si", 0.5982, 0.7029, 0.0731], ["Si", 0.7032, 0.4028, 0.0707], ["Si", 0.8012, 0.1028, 0.0722], ["Si", 0.8993, 0.7983, 0.0727], ["Si", 0.9961, 0.4962, 0.0699], ["C", 0.1528, 0.0446, 0.0367], ["C", 0.4493, 0.1529, 0.0365], ["C", 0.3489, 0.4507, 0.0356], ["C", 0.6481, 0.5571, 0.0367], ["C", 0.5462, 0.8547, 0.0373], ["C", 0.85, 0.9501, 0.038], ["C", 0.7552, 0.2519, 0.0329], ["C", 0.0458, 0.3435, 0.0316], ["C", 0.9452, 0.6493, 0.0343], ["C", 0.2504, 0.7478, 0.0355], ["Si", 0.0053, 0.9803, 0.0032], ["Si", 0.2998, 0.0997, 0.0024], ["Si", 0.2005, 0.3972, 0.0003], ["Si", 0.5006, 0.5035, 0.0021], ["Si", 0.4004, 0.8012, 0.0016], ["Si", 0.694, 0.9181, 0.0045], ["Si", 0.5982, 0.2087, 0.0021], ["Si", 0.9079, 0.2668, 0.9914], ["Si", 0.7848, 0.6292, 0.9991], ["Si", 0.1002, 0.6923, 0.0009], ["O", 0.0162, 0.2727, 0.5443], ["O", 0.733, 0.2484, 0.658], ["O", 0.2953, 0.9248, 0.6897], ["Si", 0.1165, 0.4461, 0.6315], ["O", 0.4626, 0.7557, 0.4811], ["O", 0.1667, 0.4091, 0.4855], ["O", 0.422, 0.7575, 0.7559], ["La", 0.0757, 0.0604, 0.6903], ["O", 0.9445, 0.6509, 0.4528], ["O", 0.7315, 0.4388, 0.8699], ["O", 0.2756, 0.1007, 0.8446], ["O", 0.6345, 0.9054, 0.8762], ["O", 0.6262, 0.7526, 0.6663], ["La", 0.225, 0.7085, 0.7199], ["O", 0.4484, 0.6654, 0.6016], ["O", 0.6293, 0.8565, 0.7911], ["O", 0.2264, 0.391, 0.5958], ["O", 0.1445, 0.6111, 0.6405], ["O", 0.4015, 0.2992, 0.655], ["O", 0.5419, 0.623, 0.8268], ["O", 0.1062, 0.8834, 0.8523], ["O", 0.6394, 0.0577, 0.9768], ["O", 0.9187, 0.376, 0.4734], ["O", 0.4901, 0.3634, 0.5767], ["La", 0.4896, 0.0879, 0.8919], ["O", 0.7684, 0.741, 0.5334], ["O", 0.9759, 0.5441, 0.5378], ["O", 0.9995, 0.1199, 0.6215], ["O", 0.1437, 0.5191, 0.7955], ["O", 0.6677, 0.2294, 0.7393], ["O", 0.9605, 0.1126, 0.9746], ["Si", 0.062, 0.7553, 0.6278], ["La", 0.4506, 0.8998, 0.6255], ["O", 0.8514, 0.0121, 0.5459], ["O", 0.7222, 0.2388, 0.4554], ["O", 0.6571, 0.5464, 0.4549], ["O", 0.3539, 0.9533, 0.9744], ["Si", 0.9957, 0.5742, 0.7814], ["O", 0.3161, 0.247, 0.7381], ["Si", 0.6886, 0.9665, 0.8291], ["O", 0.9215, 0.2489, 0.861], ["O", 0.218, 0.7473, 0.4569], ["O", 0.9214, 0.7135, 0.6026], ["O", 0.3215, 0.1319, 0.5898], ["La", 0.1037, 0.0461, 0.5597], ["O", 0.4552, 0.6539, 0.9749], ["O", 0.855, 0.96, 0.8254], ["O", 0.7781, 0.5443, 0.9555], ["La", 0.8136, 0.2388, 0.5872], ["O", 0.5615, 0.044, 0.6837], ["O", 0.2539, 0.2459, 0.9749], ["O", 0.5448, 0.3545, 0.9766], ["O", 0.9559, 0.418, 0.6272], ["Si", 0.4879, 0.7604, 0.8038], ["O", 0.1558, 0.0537, 0.4571], ["Si", 0.3147, 0.3547, 0.6983], ["O", 0.2007, 0.9555, 0.7738], ["O", 0.7304, 0.5191, 0.5779], ["La", 0.0873, 0.2702, 0.8111], ["O", 0.9531, 0.7301, 0.7974], ["O", 0.0185, 0.8209, 0.6751], ["O", 0.8825, 0.326, 0.9428], ["O", 0.0536, 0.8391, 0.9761], ["O", 0.6733, 0.205, 0.9032], ["La", 0.4295, 0.0347, 0.7466], ["La", 0.7855, 0.7777, 0.7155], ["Si", 0.3638, 0.2884, 0.6009], ["O", 0.5983, 0.1038, 0.8206], ["La", 0.8899, 0.3832, 0.7063], ["Si", 0.697, 0.1327, 0.6961], ["Si", 0.85, 0.6251, 0.5635], ["La", 0.6836, 0.6595, 0.8977], ["O", 0.9924, 0.6017, 0.7279], ["O", 0.3806, 0.8583, 0.8337], ["O", 0.8851, 0.4523, 0.79], ["Si", 0.9521, 0.8294, 0.8416], ["O", 0.3871, 0.4597, 0.4567], ["O", 0.0088, 0.2189, 0.7445], ["O", 0.7375, 0.7838, 0.9758], ["O", 0.8224, 0.0243, 0.7036], ["O", 0.1523, 0.5464, 0.9754], ["La", 0.6511, 0.4126, 0.7927], ["Si", 0.8043, 0.305, 0.894], ["O", 0.7005, 0.5308, 0.724], ["O", 0.1548, 0.3683, 0.679], ["Si", 0.0239, 0.4036, 0.5132], ["O", 0.8881, 0.7449, 0.8807], ["O", 0.6027, 0.9318, 0.5691], ["Si", 0.2351, 0.9493, 0.8259], ["O", 0.1642, 0.8521, 0.6005], ["O", 0.4449, 0.1503, 0.4556], ["La", 0.5684, 0.5307, 0.6531], ["O", 0.3724, 0.5077, 0.7061], ["Si", 0.7247, 0.9099, 0.5346], ["O", 0.8861, 0.9545, 0.4547], ["O", 0.6596, 0.9285, 0.4839], ["La", 0.5128, 0.5915, 0.5376]]}, "structure_after_r2scan": {"lattice_angstrom": [[8.708, 4.354, 0.0], [-4.354, 8.708, 0.0], [0.0, 0.0, 30.313]], "sites_fractional": [["Si", 0.0189, 0.0065, 0.4265], ["Si", 0.3038, 0.099, 0.4291], ["Si", 0.2339, 0.413, 0.4348], ["Si", 0.5163, 0.5038, 0.425], ["Si", 0.3804, 0.7788, 0.4372], ["Si", 0.7293, 0.9133, 0.4369], ["Si", 0.5869, 0.1937, 0.428], ["Si", 0.865, 0.299, 0.4315], ["Si", 0.8023, 0.6001, 0.428], ["Si", 0.09, 0.6984, 0.4274], ["C", 0.2529, 0.2552, 0.3971], ["C", 0.3522, 0.9423, 0.3979], ["C", 0.4494, 0.6516, 0.394], ["C", 0.5515, 0.3476, 0.3925], ["C", 0.6508, 0.0439, 0.3966], ["C", 0.7487, 0.7563, 0.3975], ["C", 0.8453, 0.4487, 0.3933], ["C", 0.9519, 0.1595, 0.3965], ["C", 0.0537, 0.8515, 0.3923], ["C", 0.1524, 0.5453, 0.3962], ["Si", 0.1013, 0.2064, 0.3601], ["Si", 0.2044, 0.8985, 0.3588], ["Si", 0.3005, 0.5996, 0.3587], ["Si", 0.3998, 0.3008, 0.3584], ["Si", 0.501, 0.9942, 0.3606], ["Si", 0.5997, 0.7051, 0.3599], ["Si", 0.6996, 0.3993, 0.3572], ["Si", 0.8002, 0.1, 0.3598], ["Si", 0.8993, 0.8022, 0.3591], ["Si", 0.0009, 0.4961, 0.3596], ["C", 0.15, 0.05, 0.3232], ["C", 0.45, 0.15, 0.3232], ["C", 0.35, 0.45, 0.3232], ["C", 0.65, 0.55, 0.3232], ["C", 0.55, 0.85, 0.3232], ["C", 0.85, 0.95, 0.3232], ["C", 0.75, 0.25, 0.3232], ["C", 0.05, 0.35, 0.3232], ["C", 0.95, 0.65, 0.3232], ["C", 0.25, 0.75, 0.3232], ["Si", 0.0, 0.0, 0.2873], ["Si", 0.3, 0.1, 0.2873], ["Si", 0.2, 0.4, 0.2873], ["Si", 0.5, 0.5, 0.2873], ["Si", 0.4, 0.8, 0.2873], ["Si", 0.7, 0.9, 0.2873], ["Si", 0.6, 0.2, 0.2873], ["Si", 0.9, 0.3, 0.2873], ["Si", 0.8, 0.6, 0.2873], ["Si", 0.1, 0.7, 0.2873], ["C", 0.25, 0.25, 0.2514], ["C", 0.35, 0.95, 0.2514], ["C", 0.45, 0.65, 0.2514], ["C", 0.55, 0.35, 0.2514], ["C", 0.65, 0.05, 0.2514], ["C", 0.75, 0.75, 0.2514], ["C", 0.85, 0.45, 0.2514], ["C", 0.95, 0.15, 0.2514], ["C", 0.05, 0.85, 0.2514], ["C", 0.15, 0.55, 0.2514], ["Si", 0.1, 0.2, 0.2155], ["Si", 0.2, 0.9, 0.2155], ["Si", 0.3, 0.6, 0.2155], ["Si", 0.4, 0.3, 0.2155], ["Si", 0.5, 1.0, 0.2155], ["Si", 0.6, 0.7, 0.2155], ["Si", 0.7, 0.4, 0.2155], ["Si", 0.8, 0.1, 0.2155], ["Si", 0.9, 0.8, 0.2155], ["Si", 1.0, 0.5, 0.2155], ["C", 0.15, 0.05, 0.1795], ["C", 0.45, 0.15, 0.1795], ["C", 0.35, 0.45, 0.1795], ["C", 0.65, 0.55, 0.1795], ["C", 0.55, 0.85, 0.1795], ["C", 0.85, 0.95, 0.1795], ["C", 0.75, 0.25, 0.1795], ["C", 0.05, 0.35, 0.1795], ["C", 0.95, 0.65, 0.1795], ["C", 0.25, 0.75, 0.1795], ["Si", 0.0, 0.0, 0.1436], ["Si", 0.3, 0.1, 0.1436], ["Si", 0.2, 0.4, 0.1436], ["Si", 0.5, 0.5, 0.1436], ["Si", 0.4, 0.8, 0.1436], ["Si", 0.7, 0.9, 0.1436], ["Si", 0.6, 0.2, 0.1436], ["Si", 0.9, 0.3, 0.1436], ["Si", 0.8, 0.6, 0.1436], ["Si", 0.1, 0.7, 0.1436], ["C", 0.25, 0.25, 0.1077], ["C", 0.35, 0.95, 0.1077], ["C", 0.45, 0.65, 0.1077], ["C", 0.55, 0.35, 0.1077], ["C", 0.65, 0.05, 0.1077], ["C", 0.75, 0.75, 0.1077], ["C", 0.85, 0.45, 0.1077], ["C", 0.95, 0.15, 0.1077], ["C", 0.05, 0.85, 0.1077], ["C", 0.15, 0.55, 0.1077], ["Si", 0.0995, 0.198, 0.0711], ["Si", 0.2016, 0.8972, 0.0724], ["Si", 0.2999, 0.5991, 0.072], ["Si", 0.3996, 0.3013, 0.072], ["Si", 0.4984, 0.0027, 0.0726], ["Si", 0.5981, 0.7026, 0.073], ["Si", 0.703, 0.4022, 0.0704], ["Si", 0.8015, 0.1025, 0.0716], ["Si", 0.8991, 0.7978, 0.0724], ["Si", 0.9966, 0.4959, 0.0699], ["C", 0.1526, 0.0443, 0.0367], ["C", 0.45, 0.1522, 0.0362], ["C", 0.3489, 0.4504, 0.0358], ["C", 0.647, 0.5564, 0.0373], ["C", 0.5466, 0.8536, 0.0374], ["C", 0.8497, 0.9488, 0.038], ["C", 0.7562, 0.252, 0.0325], ["C", 0.0469, 0.3433, 0.0325], ["C", 0.9449, 0.6482, 0.0345], ["C", 0.2499, 0.7477, 0.0358], ["Si", 0.0048, 0.98, 0.0031], ["Si", 0.2999, 0.0991, 0.0021], ["Si", 0.2004, 0.3967, 0.0005], ["Si", 0.5005, 0.5037, 0.002], ["Si", 0.4001, 0.8007, 0.0018], ["Si", 0.6948, 0.9145, 0.0043], ["Si", 0.5994, 0.2078, 0.0013], ["Si", 0.9123, 0.2684, 0.9918], ["Si", 0.7837, 0.6253, 0.9999], ["Si", 0.0998, 0.6918, 0.001], ["O", 0.0296, 0.2577, 0.5424], ["O", 0.776, 0.2336, 0.6594], ["O", 0.3426, 0.9131, 0.6858], ["Si", 0.1499, 0.4297, 0.6279], ["O", 0.4682, 0.7596, 0.4804], ["O", 0.1688, 0.3959, 0.4833], ["O", 0.4724, 0.7434, 0.7521], ["La", 0.122, 0.0453, 0.689], ["O", 0.9463, 0.6506, 0.4524], ["O", 0.7664, 0.4299, 0.8678], ["O", 0.3108, 0.0808, 0.8378], ["O", 0.6737, 0.8951, 0.8757], ["O", 0.6726, 0.7432, 0.6644], ["La", 0.2707, 0.696, 0.7165], ["O", 0.4914, 0.6654, 0.5994], ["O", 0.6724, 0.8486, 0.7904], ["O", 0.254, 0.369, 0.591], ["O", 0.1822, 0.5946, 0.6358], ["O", 0.4446, 0.2963, 0.6487], ["O", 0.5854, 0.6113, 0.824], ["O", 0.1493, 0.8613, 0.8508], ["O", 0.6393, 0.0539, 0.977], ["O", 0.917, 0.3748, 0.4751], ["O", 0.515, 0.3561, 0.5681], ["La", 0.522, 0.0727, 0.8893], ["O", 0.7877, 0.7329, 0.5367], ["O", 0.9961, 0.5364, 0.5377], ["O", 0.0392, 0.098, 0.6195], ["O", 0.1797, 0.4943, 0.8024], ["O", 0.7124, 0.2116, 0.7408], ["O", 0.9589, 0.1124, 0.9752], ["Si", 0.0976, 0.74, 0.625], ["La", 0.5038, 0.8944, 0.625], ["O", 0.9121, 0.9854, 0.5388], ["O", 0.7233, 0.238, 0.4551], ["O", 0.6581, 0.546, 0.4541], ["O", 0.3542, 0.9518, 0.9749], ["Si", 0.0394, 0.5548, 0.7837], ["O", 0.3601, 0.2241, 0.7303], ["Si", 0.7318, 0.9562, 0.829], ["O", 0.9405, 0.2255, 0.8638], ["O", 0.2218, 0.7444, 0.4563], ["O", 0.9485, 0.6989, 0.6047], ["O", 0.3672, 0.1176, 0.5869], ["La", 0.15, 0.0368, 0.5566], ["O", 0.4533, 0.6538, 0.9757], ["O", 0.8983, 0.944, 0.826], ["O", 0.7746, 0.5344, 0.9576], ["La", 0.8436, 0.1912, 0.588], ["O", 0.6078, 0.0292, 0.6844], ["O", 0.2529, 0.2461, 0.9756], ["O", 0.5436, 0.3543, 0.9772], ["O", 0.9893, 0.4024, 0.6263], ["Si", 0.5333, 0.7482, 0.8006], ["O", 0.1586, 0.0535, 0.4564], ["Si", 0.3572, 0.3405, 0.6933], ["O", 0.2387, 0.9185, 0.7697], ["O", 0.7531, 0.5097, 0.5792], ["La", 0.1095, 0.2516, 0.8134], ["O", 0.9831, 0.7048, 0.801], ["O", 0.0653, 0.804, 0.6737], ["O", 0.9052, 0.3319, 0.943], ["O", 0.0533, 0.8386, 0.9767], ["O", 0.6889, 0.2098, 0.9072], ["La", 0.4699, 0.0193, 0.7455], ["La", 0.832, 0.763, 0.7139], ["Si", 0.3991, 0.2778, 0.5957], ["O", 0.643, 0.095, 0.8217], ["La", 0.9385, 0.3691, 0.7053], ["Si", 0.743, 0.1178, 0.6974], ["Si", 0.8732, 0.6145, 0.5654], ["La", 0.7217, 0.6494, 0.8949], ["O", 0.0467, 0.5868, 0.7305], ["O", 0.4221, 0.8414, 0.8305], ["O", 0.9261, 0.4314, 0.7884], ["Si", 0.9917, 0.8112, 0.8432], ["O", 0.387, 0.4601, 0.4559], ["O", 0.0564, 0.2029, 0.7443], ["O", 0.7389, 0.7791, 0.976], ["O", 0.8687, 0.009, 0.7036], ["O", 0.1517, 0.5457, 0.9761], ["La", 0.6908, 0.4004, 0.79], ["Si", 0.8272, 0.2967, 0.8948], ["O", 0.7479, 0.5191, 0.7206], ["O", 0.1965, 0.3535, 0.6751], ["Si", 0.0309, 0.392, 0.5131], ["O", 0.9302, 0.7376, 0.8851], ["O", 0.676, 0.9694, 0.5741], ["Si", 0.2732, 0.9253, 0.8217], ["O", 0.1921, 0.8358, 0.595], ["O", 0.4453, 0.149, 0.4554], ["La", 0.6147, 0.521, 0.6509], ["O", 0.4144, 0.4914, 0.7046], ["Si", 0.7678, 0.9045, 0.5347], ["O", 0.8861, 0.9552, 0.4521], ["O", 0.6767, 0.9177, 0.4879], ["La", 0.5367, 0.5802, 0.5355]]}, "definitions": "The barrier for holes is the channel's valence edge less the insulator's, and that for electrons is the insulator's conduction edge less the channel's. By our own rule, the glass's valence edge passes over one filled level for every 20 anions, which in oxides usually puts it 0.2 to 0.7 eV under the highest, and with nitrogen can put it further. Its conduction edge passes over up to as many empty levels that are spread over fewer than ten atoms.", "run_times": ["r²SCAN and HSE06 on the channel's crystal in our DFT code (8 atoms): 9 s on 16 vCPUs (AMD EPYC).", "melt, quench and vibrations of the glass with PET-MAD, 6 runs (99 atoms): 2,179 to 2,580 s each on 4 vCPUs (AMD EPYC).", "r²SCAN relaxation of the glass in our DFT code, 6 runs (99 atoms): 121 to 336 s each on 16 vCPUs (AMD EPYC, Intel Xeon).", "levels of the glass in our DFT code, once with HSE06 and twice with dielectric-dependent PBE0, 6 runs (99 atoms): 197 to 767 s each on 16 vCPUs (AMD EPYC, Intel Xeon).", "melt and quench of the insulator on the channel with PET-MAD, 10 runs (227 atoms): 1,191 to 1,538 s each on 16 vCPUs (AMD EPYC, Intel Xeon).", "r²SCAN relaxation of the stack in our DFT code, 10 runs (227 atoms): 80 to 244 s each on 16 vCPUs (AMD EPYC, Intel Xeon)."]}